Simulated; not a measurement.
{"reaction": "LaCp3(NMe3) → LaCp3 + NMe3", "what": "Loss of NMe3 from tris(cyclopentadienyl)(trimethylamine)lanthanum as a neutral molecule, in the gas", "ligands": {"Cp": "cyclopentadienyl", "NMe3": "trimethylamine"}, "about": "Each species is calculated as one uncharged molecule in vacuum, in its lowest form found, whatever its form in a real solid, liquid or vapour. Molecules are chosen to fill series, and some have never been made.", "series": ["Loss of L from LaCp3L as a neutral molecule, in the gas"], "method": {"program": "The DFT code, in Gaussian basis sets, with all electrons and scalar relativity (X2C).", "structures": "Shapes, conformers and spins were searched with the learned potential OrbMol-v2. The lowest few of each spin were then relaxed in PBE0-D3(BJ), which also gave the harmonic vibrations. That used x2c-TZVPPall on C and H, and the energies' basis on other atoms.", "energies": "Single points on those structures, each with a search for lower electronic states, in x2c-TZVPPall (quadruple zeta from K on) with added diffuse functions, and with no counterpoise correction. Open shells are unrestricted, and so is a singlet where that lowers it. Each species has the spin that is lowest in ωB97M-V, which is the main method. ωB97M(2) is a double hybrid.", "thermal_terms": "An ideal gas at 1 bar, of rigid rotors with PBE0-D3(BJ)'s unscaled harmonic vibrations. The entropy of modes under about 100 cm⁻¹ is damped by Grimme's formula. Only one conformer counts, so entropies and free energies of floppy molecules are rough. All the methods share these terms, and the spin–orbit shift.", "charges_and_bond_orders": "Intrinsic charges and spin populations come from the DFT code's own form of intrinsic atomic orbitals, and bond orders are Wiberg–Mayer indices in similar orbitals.", "spin_orbit_coupling": "Its shift is that of self-consistent two-component PBE0, in a triple-zeta basis with spin–orbit core potentials on heavy atoms. A light degenerate radical has its first-order lowering instead, and a free F, Cl or Br atom has its hydride's shift plus that lowering (an atom's from the DFT code's built-in PBE atom)."}, "check_against_measurements": "This reaction counts as unchecked, as the check had too few cases like it. On 25 measured binding enthalpies of neutral ligands (mostly CO on transition metals, and amines and ethers on group 13), ωB97M-V is off by a mean of 13 kJ/mol (12%), and misses the marks that were set beforehand.", "check_of_the_search": "Of 139 random reactions that were searched again, with 2.5 times the effort and other random starts, 0 of 263 species and 2 of 32 saddles came out over 4 kJ/mol lower. The largest fall in a barrier was 41 kJ/mol (13%). The reaction enthalpies moved by a mean of 0.1 kJ/mol (0.04%). That leaves out 1 whose repeat hadn't ended.", "products_less_reactants": {"enthalpy_at_298_K_kJ_per_mol": {"ωB97M-V": 81.3, "PBE0-D3(BJ)": 71.2, "r²SCAN-D4": 71.2, "ωB97M(2)": 80.6}, "agreement": "The 4 values agree on its sign. They span 10 kJ/mol, or 12% of ωB97M-V's.", "its_parts_kJ_per_mol": {"ωB97M-V electronic energy": 89.6, "spin–orbit shift": 0.0, "PBE0-D3(BJ) zero-point energy": -7.8, "heating to 298 K": -0.5}, "PBE0-D3(BJ)_entropy_at_298_K_J_per_mol_K": 172, "ωB97M-V_Gibbs_energy_at_1_bar_kJ_per_mol": {"298 K": 30, "500 K": -6, "700 K": -40}, "D3(BJ)_dispersion's_part_of_PBE0's_value_kJ_per_mol": 35.5}, "the_broken_bond_in_PBE0-D3(BJ)": {"ligand": "NMe3", "distances_Å": {"La–N": 2.83}, "bond_order": 0.26, "relaxed_force_constant_N_per_m": 40, "ligand's_intrinsic_charge_e": 0.15, "ligand's_Bader_charge_e": 0.04, "electronic_energy_to_part_the_unrelaxed_fragments_kJ_per_mol": 95, "their_relaxation_afterwards_kJ_per_mol": {"the rest": -12, "the ligand": -3}}, "ceilings_on_the_rate": {"method": "A rough ceiling, as no path was searched: the equilibrium constant, times the rate at which the two products would rejoin if every collision of hard spheres 5 Å across did so, and at most kT/h. A barrier to rejoining, a change of spin or the need to line up makes the real rate lower, perhaps by powers of ten. It's the forward rate alone, in the high-pressure limit, so a small molecule at a reactor's pressure can be far slower, and a surface far faster. The rates aren't checked against measurements, and an error of 10 kJ/mol changes one 8-fold at 300 °C. The methods share their entropies, whose error can be tenfold too, and isn't in the spread.", "200 °C": {"log10_of_the_rate_per_s": {"ωB97M-V": 9.8, "PBE0-D3(BJ)": 10.9, "r²SCAN-D4": 10.9, "ωB97M(2)": 9.9}, "spread_across_methods_in_powers_of_ten": 1.1, "in_ωB97M-V": {"set_by": "the products' parting", "ΔH_kJ_per_mol": 79, "log10_of_the_prefactor_of_exp(−ΔH/RT)_per_s": 18.5}}, "300 °C": {"log10_of_the_rate_per_s": {"ωB97M-V": 11.3, "PBE0-D3(BJ)": 12.3, "r²SCAN-D4": 12.3, "ωB97M(2)": 11.4}, "spread_across_methods_in_powers_of_ten": 0.9, "in_ωB97M-V": {"set_by": "the products' parting", "ΔH_kJ_per_mol": 77, "log10_of_the_prefactor_of_exp(−ΔH/RT)_per_s": 18.4}}, "400 °C": {"log10_of_the_rate_per_s": {"ωB97M-V": 12.4, "PBE0-D3(BJ)": 13.1, "r²SCAN-D4": 13.1, "ωB97M(2)": 12.4}, "spread_across_methods_in_powers_of_ten": 0.8, "at the cap that kT/h sets": ["PBE0-D3(BJ)", "r²SCAN-D4"], "in_ωB97M-V": {"set_by": "the products' parting", "ΔH_kJ_per_mol": 75, "log10_of_the_prefactor_of_exp(−ΔH/RT)_per_s": 18.2}}}, "species": [{"species": "LaCp3(NMe3)", "name": "tris(cyclopentadienyl)(trimethylamine)lanthanum", "formula": "C18H24LaN", "spin": "singlet", "starts_relaxed": {"by the learned potential": 48, "by DFT, until clearly higher": 2}, "in_PBE0-D3(BJ)": {"bonds_to_the_centre": [{"ligand": "Cp", "count": 3, "binds": "by 5 of its 5 possible donor atoms", "distances_Å": {"La–C": [2.817, 2.825, 2.853, 2.862, 2.878]}, "sum_of_those_bonds'_orders": 1.01, "ligand's_intrinsic_charge_e": -0.42}, {"ligand": "NMe3", "count": 1, "distances_Å": {"La–N": 2.83}, "bond_order": 0.26, "relaxed_force_constant_N_per_m": 40, "ligand's_intrinsic_charge_e": 0.15}], "angles_degrees": {"Cp–La–Cp": [117], "Cp–La–N": [100]}, "centre's_charge_e": {"intrinsic": 1.09, "Bader": 1.89}, "dipole_moment_D": 4.28, "highest_filled_level_eV": -5.65, "orbital_gap_eV": 5.22, "zero_point_energy_kJ_per_mol": 981.2, "entropy_at_298_K_J_per_mol_K": 616, "strongest_harmonic_infrared_bands_[cm⁻¹,km/mol]": [[777, 502], [786, 208], [1041, 91], [1505, 58], [2995, 209]], "atoms_Å": "La 0.000 0.000 0.000; C 0.277 -2.693 0.778; C -1.017 -2.374 1.233; C -1.841 -2.209 0.109; C -1.062 -2.432 -1.047; C 0.243 -2.743 -0.630; H 1.138 -2.895 1.399; H -1.322 -2.275 2.264; H -2.902 -2.007 0.132; H -1.411 -2.401 -2.069; H 1.075 -2.980 -1.275; C 2.218 -0.160 -1.728; C 2.279 1.150 -1.213; C 1.217 1.885 -1.765; C 0.509 1.031 -2.638; C 1.129 -0.229 -2.618; H 2.906 -0.963 -1.502; H 3.014 1.523 -0.517; H 1.001 2.927 -1.576; H -0.327 1.310 -3.263; H 0.825 -1.095 -3.186; C 0.618 0.090 2.756; C 1.599 0.893 2.139; C 0.978 2.080 1.703; C -0.384 2.001 2.032; C -0.611 0.767 2.681; H 0.783 -0.876 3.207; H 2.648 0.653 2.047; H 1.465 2.906 1.206; H -1.116 2.779 1.871; H -1.553 0.417 3.077; C -3.403 1.098 0.402; N -2.469 1.183 -0.717; C -3.037 0.486 -1.868; C -2.264 2.587 -1.063; H -3.013 1.650 1.255; H -3.539 0.059 0.696; H -4.382 1.518 0.128; H -3.978 0.957 -2.186; H -3.236 -0.553 -1.612; H -2.336 0.509 -2.701; H -1.807 3.114 -0.227; H -3.220 3.074 -1.306; H -1.603 2.666 -1.923"}}, {"species": "LaCp3", "name": "tris(cyclopentadienyl)lanthanum", "formula": "C15H15La", "spin": "singlet", "starts_relaxed": {"by the learned potential": 32, "by DFT, until clearly higher": 1}, "in_PBE0-D3(BJ)": {"bonds_to_the_centre": [{"ligand": "Cp", "count": 3, "binds": "by 5 of its 5 possible donor atoms", "distances_Å": {"La–C": [2.808, 2.81, 2.814, 2.815, 2.832]}, "sum_of_those_bonds'_orders": 1.06, "ligand's_intrinsic_charge_e": -0.38}], "angles_degrees": {"Cp–La–Cp": [120]}, "centre's_charge_e": {"intrinsic": 1.15, "Bader": 1.88}, "dipole_moment_D": 0.01, "highest_filled_level_eV": -5.94, "orbital_gap_eV": 4.54, "zero_point_energy_kJ_per_mol": 657.5, "entropy_at_298_K_J_per_mol_K": 501, "strongest_harmonic_infrared_bands_[cm⁻¹,km/mol]": [[230, 32], [263, 60], [783, 587], [793, 90], [1039, 93]], "atoms_Å": "La 0.000 0.000 0.000; C -1.678 0.941 -2.046; C -0.981 -0.130 -2.630; C 0.368 0.259 -2.779; C 0.499 1.575 -2.300; C -0.761 1.994 -1.834; H -2.733 0.961 -1.811; H -1.404 -1.080 -2.923; H 1.156 -0.336 -3.221; H 1.406 2.159 -2.287; H -0.994 2.967 -1.423; C 2.585 -0.332 1.067; C 2.692 0.777 0.198; C 1.975 1.843 0.767; C 1.424 1.395 1.987; C 1.813 0.057 2.177; H 3.047 -1.299 0.923; H 3.238 0.803 -0.733; H 1.873 2.835 0.350; H 0.839 1.990 2.676; H 1.560 -0.564 3.022; C -1.232 -2.513 0.309; C -2.313 -1.632 0.126; C -2.390 -0.798 1.256; C -1.367 -1.179 2.152; C -0.651 -2.237 1.567; H -0.924 -3.291 -0.376; H -2.965 -1.597 -0.734; H -3.130 -0.027 1.427; H -1.177 -0.741 3.121; H 0.187 -2.757 2.007"}}, {"species": "NMe3", "name": "trimethylamine", "formula": "C3H9N", "smiles": "CN(C)C", "spin": "singlet"}], "run_times": ["search over shapes, conformers and spins, with the learned potential OrbMol-v2, 3 runs (13 to 44 atoms): 18 to 502 s each on 4 vCPUs (AMD EPYC).", "PBE0-D3(BJ) relaxations and vibrations, in the DFT code (44 atoms): 719 s on 32 vCPUs (AMD EPYC).", "single points in four functionals, with PBE0's charges and bond orders, in the DFT code (44 atoms): 397 s on 32 vCPUs (AMD EPYC).", "PBE0-D3(BJ) relaxations and vibrations, in the DFT code (31 atoms): 278 s on 16 vCPUs (AMD EPYC).", "single points in four functionals, with PBE0's charges and bond orders, in the DFT code (31 atoms): 197 s on 16 vCPUs (AMD EPYC).", "PBE0-D3(BJ) relaxations and vibrations, in the DFT code (13 atoms): 19 s on 4 vCPUs (AMD EPYC).", "single points in four functionals, with PBE0's charges and bond orders, in the DFT code (13 atoms): 40 s on 4 vCPUs (AMD EPYC).", "PBE0 single points without and with spin–orbit coupling, in the DFT code, 2 runs (31 to 44 atoms): 15 to 68 s each on 16 vCPUs (AMD EPYC).", "PBE0 single points without and with spin–orbit coupling, in the DFT code (13 atoms): 5 s on 4 vCPUs (AMD EPYC).", "PBE0-D3(BJ) single points of the two unrelaxed fragments, in the DFT code (31 atoms): 46 s on 16 vCPUs (AMD EPYC)."]}